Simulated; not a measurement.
{"formula": "CaMn2SbO4", "space_group": "C2/c", "property": "magnetic ground state among collinear orders", "method": {"name": "r²SCAN+U (U = 1.7 eV on Mn)", "program": "dft", "known_error": "On oxides and halides with a U in our tests, it told rightly whether a magnet has a net moment or is an antiferromagnet in 158 of 184, missed measured ordered moments by 0.3 μB on average, and gave an order to 10 of 11 that really have none. Its competing phases and elements may have used one too. Put on one zero, their energies agreed within 0.13 meV per atom in nine of ten, but about one magnetic run in fifty ended in another state."}, "notes": ["The moments are spins alone, and a site's is that within a sphere whose radius is about 0.4 of its atom's shortest bond.", "A label such as Mn1 counts that element's sites, in the structure's order.", "The values with spin–orbit coupling rest on a further run, with no atom moved and the spins started along c. All the others leave it out.", "Moments that are too large can reverse the polarisation's sign, as they do in iron."], "caution": "Some of these results are doubtful; see the notes after them.", "values": {"magnetic_order": "ferrimagnetic", "kind_of_order_is_decided_in_this_method": false, "net_moment_μB_per_formula_unit": 0.05, "magnetisation_T": 0.005, "site_moments_μB": {"Mn1": -4.12, "Mn2": 4.11}, "spin_polarisation_at_fermi_level_percent": -3, "with_spin_orbit": {"sizes_of_spin_moments_μB": {"Mn": 4.11}}, "without_it_on_the_same_k_points": {"sizes_of_spin_moments_μB": {"Mn": 4.11}}, "list_of_orders": [{"order": "the ground state's order (spins opposed in all of the Mn1–Mn2 pairs at 3.17 Å, none of the Mn1–Mn1 pairs at 3.28 Å and none of the Mn2–Mn2 pairs at 3.67 Å)", "energy_meV_per_magnetic_atom": -19.0}, {"order": "spins opposed in all of the Mn1–Mn2 pairs at 3.17 Å, half of the Mn1–Mn1 pairs at 3.28 Å and half of the Mn2–Mn2 pairs at 3.67 Å", "energy_meV_per_magnetic_atom": -17.8}, {"order": "spins opposed in half of the Mn1–Mn2 pairs at 3.17 Å, all of the Mn1–Mn1 pairs at 3.28 Å and none of the Mn2–Mn2 pairs at 3.67 Å", "energy_meV_per_magnetic_atom": -14.0}, {"order": "parallel spins", "energy_meV_per_magnetic_atom": 0}]}, "structure": {"cell": {"a": 8.833, "b": 9.066, "c": 6.571, "beta": 125.39}, "sites": [["Ca", "4c", 0.25, 0.25, 0], ["Mn", "4a", 0, 0, 0], ["Mn", "4d", 0.25, 0.25, 0.5], ["Sb", "4b", 0, 0.5, 0], ["O", "8f", 0.0311, 0.2486, 0.5364], ["O", "8f", 0.2001, 0.0116, 0.3869]], "relaxed_in": "r²SCAN+U (U = 1.7 eV on Mn)", "starting_structure": "a calculated one from the Alexandria database"}, "ground_state": {"method": "r²SCAN+U", "program": "dft", "energy_above_hull_meV_per_atom": 288}, "notes_on_the_results": {"notes": ["Another order lies about as low in the rougher runs, and the net moment is small, so the kind of order isn't decided.", "By their coarse meshes of k-points, the list's energies can be several meV off.", "The polarisation is averaged over about 0.1 eV, and is negative since it favours the minority spin.", "Its opposed Mn moments are equal, as in an antiferromagnet, and it counts as ferrimagnetic only because no symmetry relates their sites. Spins are opposed in all of the Mn1–Mn2 pairs at 3.16 Å and in none of the Mn1–Mn1 pairs at 3.29 Å.", "This is the lowest state found from 14 collinear starts. The list's distances and energies, per Mn, are from rougher runs with fewer k-points, on the structure relaxed from parallel spins. With the two compared states relaxed and with the full k-points, this state lies 17.0 meV per Mn below parallel spins. The list leaves out further states, from −13.6 up.", "The electrons with a U may settle in several states, and this is the lowest that a search found in this cell.", "The crystal comes out as a metal with its U, which suits insulators: a U favours moments, and an order of charges or orbitals that would open a gap can be missed."]}}